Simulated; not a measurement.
{"formula": "NaCuTe", "space_group": "P4/nmm", "property": "lattice thermal conductivity", "of": {"temperature_K": 300}, "method": {"name": "harmonic phonons by finite displacements in r²SCAN", "program": "Our DFT code for the forces and phonopy 4.13 for the interpolation, with our own scripts for the force constants and sums", "known_error": "In our tests of r²SCAN, 11 of 136 crystals with a measured structure had an imaginary mode, and in 7 crystals whose lowest mode was at 20i to 73i cm⁻¹, VASP's lay within 9 cm⁻¹ of it."}, "notes": ["The values leave out spin–orbit coupling.", "The remaining notes are on the crystal's structure and ground state.", "A real form can lie above another if it is made at high pressure or temperature. DFT can also misrank two forms, as r²SCAN puts rutile above anatase, and hcp Co above bcc.", "r²SCAN puts Cu's and Ag's filled d levels too high, so such a compound's gap is typically 0.6 to 1.1 eV too narrow, and can close.", "With spin–orbit coupling a gap in r²SCAN is usually too narrow, so it needn't be nearer the real one than the gap without."], "caution": "Some of these results are doubtful; see the notes after them.", "values": {"conductivity_W_per_m_K": null}, "structure": {"origin_choice": 2, "cell": {"a": 4.361, "c": 7.106}, "sites": [["Na", "2c", 0.25, 0.25, 0.3261], ["Cu", "2a", 0.75, 0.25, 0], ["Te", "2c", 0.25, 0.25, 0.7781]], "relaxed_in": "r²SCAN", "starting_structure": "a measured one from the Crystallography Open Database"}, "ground_state": {"method": "r²SCAN", "program": "our DFT code", "energy_above_hull_meV_per_atom": 34, "magnetic_order": "none"}, "notes_on_the_results": {"notes": ["No conductivity was calculated, since the Boltzmann equation needs every phonon to be real.", "There are imaginary modes at 5 of the 8 wavevectors that were calculated. The lowest calculated mode is 31i cm⁻¹ at A. It has 60% of its kinetic energy on Cu and 33% on Te. Cu moves furthest. So the crystal would distort at 0 K, unless zero-point motion prevents it. Heat can make such a structure stable, which harmonic phonons can't show.", "The remaining notes are on the crystal's structure and ground state.", "Another structure of this formula, one built by analogy with a form of KCuTe, in space group P6_3/mmc, lies 16 meV per atom below the crystal."]}, "run_times": {"this_property": ["Our DFT code, r²SCAN single point, 7 runs (6 atoms, 256 k-points): 10 to 25 s each on 4 vCPUs (AMD EPYC), summing to 2.4 min.", "Our DFT code, r²SCAN single point, 19 runs: from 14 s (12 atoms, 128 k-points) to 35 s (24 atoms, 64 k-points) on 16 vCPUs (AMD EPYC), summing to 6.3 min.", "Our DFT code, r²SCAN DFPT permittivity and Born charges with their ground state (6 atoms, 150 k-points, 700-point k-mesh for the density and further k-points of its own for the field's response): 2.1 min on 4 vCPUs (AMD EPYC).", "phonopy, phonon spectrum and thermal properties from given force constants (6 atoms): 2 s on 4 vCPUs (AMD EPYC).", "phonopy, phonon density of states from given force constants (6 atoms): 2 s on 4 vCPUs (AMD EPYC).", "Together these used 2.0 vCPU-hours."]}}